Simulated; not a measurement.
{"material": "amorphous Si₉₃Y₇ oxide", "family": "silicate glasses and oxynitrides", "design": {"base": "Si", "second": "Y", "second_percent": 7, "third": null, "third_percent": 0, "fourth": null, "fourth_percent": 0, "nitrogen": 0}, "nominal_atomic_percent": {"O": 66.27, "Si": 31.37, "Y": 2.36}, "method": "One cell of this glass, which learned potentials quenched from the melt and DFT then relaxed. One cell's values scatter about the glass's. Springs kept the hot anions from pairing. So fast a quench leaves more disorder than a real glass has, and the composition may really crystallise or unmix. VASP then calculated the cells in r²SCAN+rVV10 at one k-point, without spin. A cell counts as relaxed if no force is over 0.15 eV/Å. A learned potential proposes how the ions follow a strain or a field, and directions in which it slides are pinned. That can leave one cell's modulus a fifth too high. The moduli are Voigt's averages, an upper bound. Neighbours are counted within 1.32 times the cation's usual distance to its three nearest anions, and their means are over the cations. The mean bond length averages each kind of bond's median. The formation energy is from the elements' crystals and molecules, whose runs had their own cutoff and k-meshes, with no correction. The electrons' responses are plain r²SCAN's. The spectrum is of independent electrons on a finer mesh, with the empty bands raised by HSE06's shift. Tauc's line is fitted where α is 30,000 to 200,000 per cm, and no gap is given where it ends well below the cells' lowest transitions. The index is at 633 nm, from ε∞ in a finite field, with that spectrum's dispersion.", "check_against_measurements": {"summary": "Against measurements on dense films and bulk glasses of oxides and oxynitrides, this method's mean error, and its root-mean-square error in a change, were: density 1% low and 5% (45 cases); Young's modulus 18% low and 21% (29 cases); index 1% high and 3% (34 cases); dielectric constant κ 3% low and 37% (76 cases); Tauc gap 13% low and 23% (31 cases, and 1 with no value). Over amorphous materials of all sorts, they were 1% high and 2% for 50 bond lengths, and 1% high and 13% for 53 coordination numbers. No formation energy or thermal conductivity was compared.", "properties": {"density": {"bar": "met", "least_change_taken_as_resolved": "12%"}, "Young's modulus": {"bar": "missed, with an error in a change of 21% (23% among films), against a bar of 11% and 64% for predicting no change", "least_change_taken_as_resolved": "26%"}, "refractive index": {"bar": "missed, with an error in a change of 4.1% among films, against a bar of 3.5% and 19% for predicting no change", "least_change_taken_as_resolved": "7%"}, "dielectric constant κ": {"bar": "missed, with an error in a change of 37% (45% among films), against a bar of 15% and 90% for predicting no change", "least_change_taken_as_resolved": "57%"}, "Tauc gap": {"bar": "missed, with an error in a change of 23%, against a bar of 9% and 39% for predicting no change", "least_change_taken_as_resolved": "26%"}, "mean bond length": {"bar": "missed, with an error in a change of 2.7% among films, against a bar of 2% and 22% for predicting no change", "least_change_taken_as_resolved": "4%"}, "mean coordination number": {"bar": "missed, with an error in a change of 13% (15% among films), against a bar of 10% and 69% for predicting no change", "least_change_taken_as_resolved": "17%"}}}, "atoms_in_the_cell": {"O": 67, "Si": 32, "Y": 2}, "density_g_per_cm3": 2.417, "youngs_modulus_gpa": 66.926, "mean_coordination": 4.088, "mean_bond_length_angstrom": 1.662, "formation_energy_ev_per_atom": -3.007, "bulk_modulus_gpa": 41.117, "shear_modulus_gpa": 27.234, "failures": [], "structure_from_the_learned_potential": {"cubic_cell_side_angstrom": 11.436, "positions_angstrom": {"O": [[9.216, 4.844, 2.802], [8.854, 6.136, 9.773], [6.944, 4.696, 1.245], [5.244, 0.903, 7.929], [8.263, 11.27, 8.939], [2.571, 10.596, 4.361], [11.3, 6.522, 2.66], [0.217, 3.263, 0.777], [1.557, 6.259, 6.643], [9.204, 4.109, 0.248], [4.893, 10.316, 1.366], [3.692, 8.136, 1.86], [4.371, 10.443, 6.338], [10.11, 6.165, 5.003], [9.176, 4.768, 7.139], [0.353, 10.292, 2.994], [6.585, 11.261, 10.871], [0.807, 11.147, 7.877], [8.86, 0.853, 0.108], [9.674, 0.235, 2.464], [4.069, 5.962, 3.227], [7.723, 1.527, 6.986], [3.269, 3.262, 5.279], [5.025, 1.363, 0.699], [0.865, 8.067, 0.637], [2.562, 2.105, 0.877], [0.53, 0.602, 5.227], [3.7, 4.25, 8.493], [6.146, 3.399, 7.819], [4.177, 2.011, 3.115], [8.277, 2.524, 2.122], [10.788, 3.885, 9.75], [4.759, 9.373, 3.927], [5.57, 3.999, 4.07], [4.483, 3.786, 1.13], [10.626, 9.982, 0.588], [6.582, 6.401, 3.895], [1.622, 8.672, 7.935], [5.884, 5.881, 8.168], [3.718, 7.222, 7.778], [1.167, 9.922, 10.202], [2.19, 6.001, 1.446], [7.548, 2.227, 9.76], [10.052, 7.238, 7.664], [8.021, 6.989, 6.231], [5.859, 9.944, 8.597], [7.079, 0.217, 1.97], [10.584, 8.232, 10.032], [7.423, 8.848, 4.485], [8.166, 8.588, 9.233], [0.8, 1.753, 10.196], [0.497, 0.688, 1.172], [0.272, 9.725, 5.623], [3.287, 10.635, 8.732], [4.75, 5.817, 5.771], [5.546, 1.921, 5.545], [5.828, 4.433, 10.267], [9.965, 1.854, 8.565], [2.905, 8.342, 5.598], [9.868, 11.412, 6.774], [7.825, 9.663, 6.899], [0.853, 2.897, 7.746], [11.327, 5.755, 0.15], [6.386, 8.343, 2.15], [4.798, 6.178, 0.621], [8.83, 7.371, 2.898], [5.807, 8.085, 6.518]], "Si": [[8.478, 0.983, 1.7], [9.882, 6.221, 3.396], [4.924, 9.048, 2.349], [5.878, 0.034, 0.891], [7.767, 0.804, 10.346], [0.0, 2.536, 8.998], [4.66, 10.821, 7.887], [10.988, 10.997, 1.788], [7.453, 9.776, 8.465], [3.677, 9.663, 5.093], [10.777, 4.288, 11.336], [0.971, 10.645, 4.426], [5.546, 4.755, 0.414], [1.056, 1.937, 0.366], [8.981, 0.882, 7.734], [8.378, 4.07, 1.661], [9.428, 6.215, 6.516], [4.571, 2.778, 4.526], [0.087, 9.039, 11.045], [4.02, 2.305, 1.527], [9.428, 7.486, 9.169], [6.126, 1.949, 7.051], [0.7, 6.598, 1.27], [11.424, 11.106, 6.483], [2.341, 7.592, 6.954], [3.681, 6.524, 1.765], [5.075, 6.759, 7.065], [5.249, 5.56, 4.242], [1.75, 10.079, 8.699], [7.317, 7.727, 3.317], [5.236, 4.463, 8.716], [7.311, 8.401, 6.016]], "Y": [[8.426, 4.195, 9.054], [2.272, 4.24, 6.875]]}}, "structure_relaxed_by_dft": {"cubic_cell_side_angstrom": 11.385, "positions_angstrom": {"O": [[9.188, 4.823, 2.783], [8.819, 6.076, 9.749], [6.913, 4.685, 1.245], [5.222, 0.91, 7.922], [8.237, 11.201, 8.916], [2.577, 10.562, 4.338], [11.278, 6.493, 2.659], [0.26, 3.261, 0.76], [1.512, 6.236, 6.631], [9.168, 4.044, 0.247], [4.817, 10.309, 1.382], [3.65, 8.11, 1.864], [4.338, 10.405, 6.336], [10.058, 6.154, 4.977], [9.126, 4.735, 7.1], [0.369, 10.215, 2.966], [6.569, 11.163, 10.837], [0.81, 11.128, 7.836], [8.823, 0.849, 0.136], [9.631, 0.23, 2.503], [4.062, 5.923, 3.192], [7.685, 1.504, 6.955], [3.262, 3.258, 5.237], [5.079, 1.403, 0.676], [0.868, 8.047, 0.641], [2.581, 2.034, 0.839], [0.521, 0.604, 5.18], [3.68, 4.237, 8.445], [6.13, 3.394, 7.769], [4.17, 1.992, 3.083], [8.21, 2.507, 2.144], [10.758, 3.868, 9.691], [4.757, 9.318, 3.93], [5.576, 3.972, 4.049], [4.44, 3.796, 1.113], [10.527, 9.93, 0.598], [6.565, 6.392, 3.866], [1.608, 8.651, 7.923], [5.865, 5.869, 8.126], [3.692, 7.196, 7.747], [1.129, 9.921, 10.178], [2.185, 5.956, 1.404], [7.499, 2.191, 9.712], [10.01, 7.202, 7.638], [7.975, 6.968, 6.214], [5.823, 9.89, 8.581], [7.043, 0.178, 1.993], [10.533, 8.193, 9.992], [7.424, 8.834, 4.447], [8.114, 8.521, 9.202], [0.807, 1.723, 10.133], [0.467, 0.687, 1.167], [0.286, 9.672, 5.601], [3.265, 10.613, 8.736], [4.728, 5.795, 5.737], [5.516, 1.888, 5.516], [5.817, 4.41, 10.213], [9.918, 1.837, 8.537], [2.878, 8.304, 5.576], [9.821, 11.344, 6.744], [7.784, 9.64, 6.876], [0.845, 2.864, 7.677], [11.249, 5.746, 0.144], [6.351, 8.331, 2.114], [4.784, 6.179, 0.593], [8.804, 7.35, 2.844], [5.768, 8.071, 6.463]], "Si": [[8.432, 0.966, 1.733], [9.847, 6.203, 3.371], [4.886, 9.022, 2.343], [5.853, 0.028, 0.898], [7.736, 0.779, 10.319], [0.006, 2.514, 8.945], [4.631, 10.781, 7.883], [10.924, 10.939, 1.793], [7.414, 9.718, 8.444], [3.666, 9.621, 5.084], [10.733, 4.266, 11.277], [0.976, 10.591, 4.396], [5.524, 4.75, 0.404], [1.064, 1.91, 0.353], [8.938, 0.863, 7.705], [8.338, 4.042, 1.658], [9.381, 6.188, 6.487], [4.563, 2.754, 4.49], [0.066, 9.011, 11.009], [4.023, 2.297, 1.497], [9.384, 7.431, 9.144], [6.097, 1.937, 7.019], [0.701, 6.572, 1.256], [11.376, 11.063, 6.445], [2.308, 7.568, 6.935], [3.663, 6.5, 1.74], [5.049, 6.743, 7.025], [5.243, 5.533, 4.212], [1.73, 10.061, 8.682], [7.295, 7.717, 3.275], [5.216, 4.451, 8.669], [7.28, 8.384, 5.976]], "Y": [[8.376, 4.149, 9.004], [2.249, 4.224, 6.823]]}}, "run_times": ["melt and quench on the learned potential PET-MAD-S 1.6 (with VASP's single points, to correct its pressure), 6 runs (98 to 101 atoms): 4,891 to 8,912 s each on 4 vCPUs (AMD EPYC).", "r²SCAN+rVV10 relaxation in VASP, 6 runs (98 to 101 atoms): 317 to 838 s each on 16 vCPUs (AMD EPYC, Intel Xeon).", "r²SCAN response to a field in VASP, 4 runs (98 to 101 atoms): 1,255 to 2,283 s each on 16 vCPUs (AMD EPYC).", "r²SCAN response to a field in VASP (again, by damped steps, as the Born charges had missed their sum rule), 4 runs (98 to 101 atoms): 1,708 to 3,358 s each on 16 vCPUs (AMD EPYC).", "r²SCAN+rVV10 force constants in VASP, 4 runs (98 to 101 atoms): 608 to 1,329 s each on 16 vCPUs (AMD EPYC).", "r²SCAN+rVV10 elastic constants in VASP, 6 runs (98 to 101 atoms): 637 to 2,090 s each on 16 vCPUs (AMD EPYC, Intel Xeon).", "HSE06 levels in VASP, 4 runs (98 to 101 atoms): 142 to 185 s each on 16 vCPUs (AMD EPYC, Intel Xeon).", "r²SCAN optical spectrum in VASP, 4 runs (98 to 101 atoms): 432 to 816 s each on 16 vCPUs (AMD EPYC)."]}